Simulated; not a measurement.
{"formula": "InGaAlSb3", "space_group": "Imm2", "property": "point defect", "of": {"defect": "Tm on In's site"}, "method": {"name": "HSE06 supercell at one k-point, with the atoms held where r²SCAN+rVV10 left them after a search in PBEsol, and corrected for its size, with the 4f electrons of Tm held in the core, as many as Tm³⁺ has", "program": "VASP 6.6.1, with our DFT code for the band gap and the permittivities, and pydefect 0.10.1 for the correction", "known_error": "This sort of defect wasn't checked systematically, but donors' levels deeper than 0.1 eV were 0.3 eV from measured ones on average, and anion vacancies' 0.5 eV; any level at which the 4f shell of Tm gains or loses an electron is missing, and so is any charge that needs one."}, "notes": ["Charges from +2 to −4 were calculated, in a supercell of 54 atoms whose images lie 13.3 Å apart. There, at one mean-value k-point, away from Γ, VASP relaxed 28 defect structures with PBEsol, and then, with r²SCAN+rVV10, the best at each charge that the defect held. A relaxation stops, often at its first step in the second functional, once it is predicted to gain under 4 meV more in the first or 8 meV in the second, and that gain is counted. One that runs out of steps may have up to 50 meV left. The size correction (after Kumagai and Oba) uses a static permittivity of 14.6 to 14.9 by axis.", "The 4f electrons of Tm are held in the core, so any band edge, level or trapping that they would bring is left out.", "An electron that might trap itself beside it wasn't sought. Only the nearest neighbours are listed, so longer bonds may be left out.", "The remaining notes are on the crystal's structure and ground state.", "Without spin–orbit coupling, a narrow gap in r²SCAN+rVV10 of a compound of Sb, Te, Hg or Tl can be too wide as well as too narrow.", "With spin–orbit coupling a gap in r²SCAN+rVV10 is usually too narrow, so it needn't be nearer the real one than the gap without."], "structure": {"cell": {"a": 4.417, "b": 4.424, "c": 18.834}, "sites": [["In", "2a", 0, 0, 0], ["Ga", "2a", 0, 0, 0.3305], ["Al", "2a", 0, 0, 0.6705], ["Sb", "2b", 0, 0.5, 0.2509], ["Sb", "2b", 0, 0.5, 0.5911], ["Sb", "2b", 0, 0.5, 0.9095]], "relaxed_in": "r²SCAN+rVV10", "starting_structure": "a calculated one from the Materials Project"}, "values": {"host_band_gap_eV": 0.95, "stable_charges": [0], "transition_levels": []}, "ground_state": {"method": "r²SCAN+rVV10", "program": "our DFT code", "energy_above_hull_meV_per_atom": 13, "magnetic_order": "none"}, "notes_on_the_results": {"notes": ["VASP then ran HSE06 on one of the defect's structures and on the perfect cell, with the atoms held. Those are the states that were stable in r²SCAN or might become so, and the hybrid hasn't tested any other charge. The valence-band top is the perfect cell's highest level, moved by r²SCAN's step from its k-point to the true top, and the gap of 0.9 eV is HSE06's by our DFT code. These values leave out spin–orbit coupling, which narrows the ground state's gap by 0.20 eV.", "The defect is neutral at every Fermi level, with no level found in the gap. No positive state was found to be stable in the gap. No negative state was found to be stable in the gap.", "Counting from the valence-band top, the study from r²SCAN+rVV10's energies, in the same gap, has no level in the gap.", "At a charge of 0, it has 4 Sb at 2.86 to 2.90 Å, where In had 4 Sb at 2.79 Å, and lies 0.3 Å off the site."]}, "run_times": {"this_property": ["Our DFT code, r²SCAN single point, 2 runs (6 atoms): 11 s (48 k-points) and 31 s (200 k-points) on 4 vCPUs (AMD EPYC).", "Our DFT code, r²SCAN single point with band energies, 2 runs (6 atoms, 147 k-points): 13 s (bands at 4 k-points) and 29 s (bands at 110 k-points) on 4 vCPUs (AMD EPYC).", "Our DFT code, HSE06 single point with band energies (6 atoms, 72 k-points, bands at 2 k-points): 49 s on 16 vCPUs (AMD EPYC).", "Our DFT code, r²SCAN single point with band energies (6 atoms, 147 k-points, bands at 4 k-points): 10 s on 4 vCPUs (AMD EPYC).", "Our DFT code, r²SCAN DFPT Γ-point phonons, permittivity and Born charges with their ground state (6 atoms, 200 k-points, further k-points of its own for the field's response): 73 s on 16 vCPUs (AMD EPYC).", "pydefect, finite-size charge corrections, 28 runs: 2 to 4 s each on 4 vCPUs (AMD EPYC), summing to 69 s.", "Its runs, timed or not, include those on the perfect crystal, and the semilocal search for the defect's structures."]}}